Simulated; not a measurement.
{"formula": "Co2VGa", "space_group": "Fm-3m", "property": "relaxed structure and ground state", "method": {"name": "optB86b-vdW", "program": "VASP 6.6.1", "in_general": "The crystal is relaxed with density functional theory in VASP, a plane-wave PAW code, using optB86b-vdW, a nonlocal van der Waals functional, with spin. DFT starts from a learned potential's guess (PET-MAD or PET-OMat) where that lies near the starting structure, and from the starting structure too where the guess goes far. A few collinear magnetic orders are tried wherever a moment survives, and the relaxation keeps the starting symmetry unless such an order lowers it. All this is at 0 K, for perfectly ordered crystals, without zero-point energy, spin–orbit coupling or a Hubbard U. VASP gives the energies, forces and stresses, and our own optimiser moves the atoms and the cell, with the stress corrected for the finite cutoff.", "caveats": ["This functional's exchange is a GGA's, which makes a magnetic insulator's gap far too narrow, or closes it. In our test rev-vdW-DF2 gave NiCl₂ 1.0 eV, where HSE06 gave 4.2."]}, "notes": ["This functional's exchange is a GGA's, which makes a magnetic insulator's gap far too narrow, or closes it. In our test rev-vdW-DF2 gave NiCl₂ 1.0 eV, where HSE06 gave 4.2."], "values": {"volume_Å3_per_atom": 11.69, "density_g_per_cm3": 8.47, "formation_energy_eV_per_atom": -0.309, "band_gap_eV": 0.0, "magnetic_order": "ferromagnetic", "net_spin_moment_μB_per_formula_unit": 2.0, "largest_atomic_spin_moment_μB": 0.92}, "structure": {"cell": {"a": 5.72}, "sites": [["Co", "8c", 0.25, 0.25, 0.25], ["V", "4a", 0, 0, 0], ["Ga", "4b", 0.5, 0.5, 0.5]], "relaxed_in": "optB86b-vdW", "starting_structure": "a measured one from the Crystallography Open Database", "before_relaxation": {"space_group": "Fm-3m", "cell": {"a": 5.782}, "sites": [["Co", "8c", 0.25, 0.25, 0.25], ["V", "4a", 0, 0, 0], ["Ga", "4b", 0.5, 0.5, 0.5]]}}, "measured": ["Measured at an unlisted temperature: a = 5.782 Å (Dopovidi Akademii Nauk Ukrains'koi RSR, page 1329, 1962; COD 1524871). The relaxed volume is 3.2% smaller."], "notes_on_the_results": {"notes": ["Relaxed Co₂VGa: space group Fm-3m, 4 atoms in the primitive cell, 11.69 Å³ per atom, 8.47 g/cm³", "Neighbours: Co has 4 V at 2.48 Å, 4 Ga at 2.48 Å and 6 Co at 2.86 Å. V has 8 Co at 2.48 Å and 6 Ga at 2.86 Å. Ga has 8 Co at 2.48 Å and 6 V at 2.86 Å.", "Formation energy: −0.309 eV per atom, from ferromagnetic hcp Co (space group P6_3/mmc), bcc V (space group Im-3m) and α-Ga (space group Cmce).", "Magnetism: ferromagnetic, with a net moment of 2.00 μB per formula unit (μ₀M = 0.498 T). The moments within atomic spheres, whose radii are about 0.4 of each atom's shortest bond and so grow with it, are Co 0.92, V 0.21 μB.", "This is the lowest state found from eight collinear starts. On the structure relaxed from parallel spins, rougher runs with fewer k-points give the states these energies in meV per Co, by the share of Co–Co pairs that are opposed: parallel, 0; 1/6 at 2.86 Å, +44; half at 2.86 Å, +67; 2/3 at 2.86 Å, +68. With each relaxed and with the full k-points, the best other state of short period lies 64 meV per Co higher. An order that turns over less often, as with two layers up and two down, or unevenly, as with one spin in four, lies closer to parallel spins, at +44 meV per Co in the rougher runs, but isn't counted as the best other state. The list leaves out further states, from +71 up.", "Band gap (optB86b-vdW): none, so it is a metal. The density of states at the Fermi level, averaged over about 0.1 eV, is 0.42 per eV per atom. Its spin polarisation is 98%, in favour of the majority spin. It is on the verge of being a half-metal, and isn't counted as one: the minority spin has a gap of 0.19 eV, with the Fermi level within 0.05 eV of its upper edge."]}, "run_times": {"this_calculation": ["VASP, optB86b-vdW single point, 9 runs: from 22 s (4 atoms, 8×8×8 k-mesh, spin-polarised, light settings) to 2.8 min (8 atoms, 490 k-points, spin-polarised) on 16 vCPUs, summing to 13 min.", "VASP, optB86b-vdW single point (16 atoms, 128 k-points, spin-polarised, light settings): 2.5 min on 32 vCPUs (AMD EPYC).", "The learned potential PET-OMat, finite-difference Hessian to precondition DFT's relaxation, 7 runs: from 10 s (4 atoms) to 13 s (8 atoms) on 4 vCPUs (AMD EPYC), summing to 81 s.", "VASP, optB86b-vdW relaxation, 7 runs: from 50 s (4 atoms, 432 k-points, 3 steps) to 15 min (8 atoms, 216 k-points, spin-polarised, 10 steps) on 16 vCPUs, summing to 48 min.", "VASP, optB86b-vdW single point with band energies (4 atoms, 13×13×13 k-mesh, bands at 113 k-points, spin-polarised): 1.7 min on 16 vCPUs (AMD EPYC).", "Together these used 18 vCPU-hours."]}}